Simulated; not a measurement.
{"formula": "NbFe", "space_group": "Pm-3m", "property": "plasma frequency and Fermi velocity", "method": {"name": "r²SCAN", "program": "The DFT code and BoltzTraP2 26.3.1", "known_error": "In our tests on 28 metals, its plasma frequencies missed the measured ones by 13% in the median and were mostly too high, most of all in the magnets Fe and FeSn, at 1.7 and 2.6 times the measured."}, "notes": ["BoltzTraP2 interpolated the bands from 576 irreducible k-points. The sums over the Fermi surface are at 300 K, without spin–orbit coupling. The plasma frequency is Drude's, unscreened. All electrons are taken to have one mean free path λ, which isn't calculated. Correlations that make electrons heavier are left out.", "These are the figures of the magnetic order that is given, and can change much with that order.", "The remaining notes are on the crystal's structure and ground state.", "r²SCAN puts the magnetic metals Cr, Fe and Co too low in energy beside many of their compounds, so one that has been made can seem unstable, most of all where that element is among its competing phases.", "r²SCAN can give a metal moments that are too large, or that the real one lacks, and can choose the wrong order."], "caution": "The crystal's structure or ground state is in some doubt; see the notes after the results.", "structure": {"cell": {"a": 3.08}, "sites": [["Nb", "1a", 0, 0, 0], ["Fe", "1b", 0.5, 0.5, 0.5]], "relaxed_in": "r²SCAN", "starting_structure": "a guess, made by putting other elements into a known structure and scaling its cell"}, "values": {"plasma_frequency_eV": 5.85, "rms_fermi_velocity_1e5_m_per_s": 4.9, "resistivity_times_mean_free_path_1e-16_ohm_m2": 7.55, "spin_polarisation_of_current_percent": 46}, "ground_state": {"method": "r²SCAN", "program": "dft", "energy_above_hull_meV_per_atom": 91, "magnetic_order": "ferromagnetic", "kind_of_order_is_decided_in_this_method": false}, "notes_on_the_results": {"notes": ["The mean plasma frequency is 5.01 eV for the majority spin and 3.03 eV for the minority spin, which add in squares. In these sums the two spins have 0.62 and 0.18 states per eV and atom, with root-mean-square velocities of 4.76 and 5.33 × 10⁵ m/s. With one relaxation time, the current's spin polarisation is 46%, in favour of the majority spin.", "The remaining notes are on the crystal's structure and ground state.", "The crystal's relaxation began in space group P4/mmm with 2 atoms in the primitive cell, and ended within 0.03 Å of the higher symmetry of space group Pm-3m.", "Another structure of this formula, one from the Materials Project in space group R-3m, lies 86 meV per atom below the crystal.", "The magnetic order is undecided, since the lowest states are too close to rank with confidence."]}, "run_times": {"this_property": ["r²SCAN single point with band energies, 3 runs (2 atoms, 7,200 k-points, spin-polarised): from 42 s (bands at 231 k-points) to 44 s (bands at 576 k-points) on 4 vCPUs (Intel Xeon), summing to 2.1 min.", "BoltzTraP2, band interpolation and Boltzmann transport, 2 runs (2 atoms, 9 bands): 22 s (231 irreducible k-points) and 24 s (576 irreducible k-points) on 4 vCPUs (AMD EPYC).", "Together these used 12 vCPU-minutes."]}}